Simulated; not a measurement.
{"material": "amorphous Hf₀.₅Y₀.₅O₁.₀₇N₀.₄₆ on GaN", "family": "amorphous insulators on GaN and silicon carbide", "design": {"channel": "GaN", "host": "Y", "guest": "Hf", "share": 0.5, "nitrogen": 0.3}, "what": "one periodic stack of amorphous Hf₀.₅Y₀.₅O₁.₀₇N₀.₄₆ and GaN(0001), with two interfaces", "formula": "Ga120Hf21Y21H18N141O51", "method": "Quenched from the melt with the learned potential PET-MAD, and partly relaxed in r²SCAN with the channel's inner planes held. The barriers use this stack's line-up, HSE06 edges for the channel, and dielectric-dependent PBE0 edges for the vibrating glass. The channel is two mirrored halves, whose backs are capped with hydrogen and face each other across a gap.", "check_against_measurements": {"summary": "Barriers for holes were compared with 18 photoemission values from three groups, mostly of simple oxides on GaN. A change of insulator within one group's values was 0.63 eV off, against 1.03 eV for predicting no change, but among the metal oxides alone it was hardly better than predicting no change. Barriers for electrons failed the same check (1.6 eV off, no better than no change), and oxynitrides, the interface's own dipole and the other properties are unchecked.", "properties": {"barrier for holes": {"bar": "missed, with an error in a change of 0.63 eV, where 0.5 was allowed and predicting no change gives 1.03", "least_change_taken_as_resolved": "0.65 eV"}}, "failed": {"barrier for electrons": "an error in a change of 1.63 eV, against a bar of 0.50 and 1.60 for predicting no change"}}, "known_limit": "Against 12 measured cases on GaN and SiC, ten of this method's conduction edges were within about 0.8 eV, as often high as low. MgO's was about 3 eV too low, and that of an oxide of Al and Ti 1.5 eV too high. So a change in the barrier for electrons between insulators was no better than predicting none.", "caveats": ["By our own rule, a cell is partly crystallised if its cations' strongest Bragg peak is over half a perfect crystal's. Glassy ones have 0.15 to 0.4 of it, and some lie between.", "The hybrid's gaps of these glasses can miss those of real films by about 2 eV either way. Silica's is 9.9 eV against a measured 8.9 (Afanas'ev and Stesmans, 2000), and MgO's barriers on GaN are 2.3 eV for holes and 0.1 for electrons, against a measured 1.2 and 2.8 (Supardan and colleagues, 2019)."], "against_photoemission": "This very pair wasn't compared. In the check's HfO₂ on GaN, the barrier for holes is 0.31 eV above the median of 2 series of measurements (whose values span 1.3 eV). Nitrogen moves the valence edge, and this design may miss by another amount.", "quench_ps": 13.8, "partly_crystallised": false, "strongest_bragg_peak_of_the_cations": 0.482, "barriers_ev": {"electrons": 1.101, "holes": -0.07}, "r2scan_gap_at_one_k_point_ev": 1.878, "largest_force_left_ev_angstrom": 0.09, "structure_from_learned_potential": {"lattice_angstrom": [[9.567, 5.524, 0.0], [-9.567, 5.524, 0.0], [0.0, 0.0, 45.828]], "sites_fractional": [["Ga", 0.0012, 0.4986, 0.6125], ["Ga", 0.1694, 0.8351, 0.6103], ["Ga", 0.0021, 0.0065, 0.6143], ["Ga", 0.1802, 0.341, 0.617], ["Ga", 0.3318, 0.6681, 0.6078], ["Ga", 0.3362, 0.1646, 0.6126], ["Ga", 0.5051, 0.5041, 0.6142], ["Ga", 0.6676, 0.8352, 0.6026], ["Ga", 0.5061, 0.0082, 0.6098], ["Ga", 0.6712, 0.3394, 0.6134], ["Ga", 0.8428, 0.6744, 0.6146], ["Ga", 0.8353, 0.1701, 0.617], ["N", 0.1641, 0.667, 0.5967], ["N", 0.3362, 0.0002, 0.5969], ["N", 0.1703, 0.1714, 0.5994], ["N", 0.3397, 0.5028, 0.5982], ["N", 0.5018, 0.8379, 0.5966], ["N", 0.503, 0.3366, 0.5993], ["N", 0.6714, 0.6685, 0.5985], ["N", 0.8351, 0.0049, 0.5987], ["N", 0.6748, 0.1752, 0.5985], ["N", 0.8355, 0.5044, 0.5987], ["N", 0.0039, 0.8409, 0.5984], ["N", 0.0065, 0.3318, 0.6008], ["Ga", 0.1648, 0.6663, 0.5547], ["Ga", 0.3331, 0.0003, 0.5549], ["Ga", 0.1673, 0.168, 0.5567], ["Ga", 0.3334, 0.4981, 0.5557], ["Ga", 0.4986, 0.8341, 0.5536], ["Ga", 0.5006, 0.3334, 0.5563], ["Ga", 0.6672, 0.6637, 0.555], ["Ga", 0.8369, 0.0041, 0.5551], ["Ga", 0.6694, 0.1692, 0.5559], ["Ga", 0.8335, 0.5003, 0.5562], ["Ga", 0.9999, 0.8343, 0.5559], ["Ga", 0.0016, 0.3328, 0.5573], ["N", 0.0, 0.5, 0.5416], ["N", 0.1667, 0.8333, 0.5416], ["N", 0.0, 0.0, 0.5416], ["N", 0.1667, 0.3333, 0.5416], ["N", 0.3333, 0.6667, 0.5416], ["N", 0.3333, 0.1667, 0.5416], ["N", 0.5, 0.5, 0.5416], ["N", 0.6667, 0.8333, 0.5416], ["N", 0.5, 0.0, 0.5416], ["N", 0.6667, 0.3333, 0.5416], ["N", 0.8333, 0.6667, 0.5416], ["N", 0.8333, 0.1667, 0.5416], ["Ga", 0.0, 0.5, 0.4989], ["Ga", 0.1667, 0.8333, 0.4989], ["Ga", 0.0, 0.0, 0.4989], ["Ga", 0.1667, 0.3333, 0.4989], ["Ga", 0.3333, 0.6667, 0.4989], ["Ga", 0.3333, 0.1667, 0.4989], ["Ga", 0.5, 0.5, 0.4989], ["Ga", 0.6667, 0.8333, 0.4989], ["Ga", 0.5, 0.0, 0.4989], ["Ga", 0.6667, 0.3333, 0.4989], ["Ga", 0.8333, 0.6667, 0.4989], ["Ga", 0.8333, 0.1667, 0.4989], ["N", 0.1667, 0.6667, 0.4849], ["N", 0.3333, 1.0, 0.4849], ["N", 0.1667, 0.1667, 0.4849], ["N", 0.3333, 0.5, 0.4849], ["N", 0.5, 0.8333, 0.4849], ["N", 0.5, 0.3333, 0.4849], ["N", 0.6667, 0.6667, 0.4849], ["N", 0.8333, 1.0, 0.4849], ["N", 0.6667, 0.1667, 0.4849], ["N", 0.8333, 0.5, 0.4849], ["N", 0.0, 0.8333, 0.4849], ["N", 1.0, 0.3333, 0.4849], ["Ga", 0.1667, 0.6667, 0.4422], ["Ga", 0.3333, 1.0, 0.4422], ["Ga", 0.1667, 0.1667, 0.4422], ["Ga", 0.3333, 0.5, 0.4422], ["Ga", 0.5, 0.8333, 0.4422], ["Ga", 0.5, 0.3333, 0.4422], ["Ga", 0.6667, 0.6667, 0.4422], ["Ga", 0.8333, 1.0, 0.4422], ["Ga", 0.6667, 0.1667, 0.4422], ["Ga", 0.8333, 0.5, 0.4422], ["Ga", 0.0, 0.8333, 0.4422], ["Ga", 1.0, 0.3333, 0.4422], ["N", 0.0, 0.5, 0.4283], ["N", 0.1667, 0.8333, 0.4283], ["N", 0.0, 0.0, 0.4283], ["N", 0.1667, 0.3333, 0.4283], ["N", 0.3333, 0.6667, 0.4283], ["N", 0.3333, 0.1667, 0.4283], ["N", 0.5, 0.5, 0.4283], ["N", 0.6667, 0.8333, 0.4283], ["N", 0.5, 0.0, 0.4283], ["N", 0.6667, 0.3333, 0.4283], ["N", 0.8333, 0.6667, 0.4283], ["N", 0.8333, 0.1667, 0.4283], ["Ga", 0.0, 0.5, 0.3855], ["Ga", 0.1667, 0.8333, 0.3855], ["Ga", 0.0, 0.0, 0.3855], ["Ga", 0.1667, 0.3333, 0.3855], ["Ga", 0.3333, 0.6667, 0.3855], ["Ga", 0.3333, 0.1667, 0.3855], ["Ga", 0.5, 0.5, 0.3855], ["Ga", 0.6667, 0.8333, 0.3855], ["Ga", 0.5, 0.0, 0.3855], ["Ga", 0.6667, 0.3333, 0.3855], ["Ga", 0.8333, 0.6667, 0.3855], ["Ga", 0.8333, 0.1667, 0.3855], ["N", 0.1667, 0.6667, 0.3716], ["N", 0.3333, 1.0, 0.3716], ["N", 0.1667, 0.1667, 0.3716], ["N", 0.3333, 0.5, 0.3716], ["N", 0.5, 0.8333, 0.3716], ["N", 0.5, 0.3333, 0.3716], ["N", 0.6667, 0.6667, 0.3716], ["N", 0.8333, 1.0, 0.3716], ["N", 0.6667, 0.1667, 0.3716], ["N", 0.8333, 0.5, 0.3716], ["N", 0.0, 0.8333, 0.3716], ["N", 1.0, 0.3333, 0.3716], ["H", 0.3333, 1.0, 0.3493], ["H", 0.1667, 0.1667, 0.3493], ["H", 0.3333, 0.5, 0.3493], ["H", 0.5, 0.8333, 0.3493], ["H", 0.6667, 0.6667, 0.3493], ["H", 0.6667, 0.1667, 0.3493], ["H", 0.8333, 0.5, 0.3493], ["H", 0.0, 0.8333, 0.3493], ["H", 1.0, 0.3333, 0.3493], ["Ga", 0.0026, 0.5033, 0.9963], ["Ga", 0.1619, 0.8395, 0.9987], ["Ga", 0.9922, 0.0086, 0.0015], ["Ga", 0.1607, 0.3315, 0.0104], ["Ga", 0.3299, 0.6717, 0.9969], ["Ga", 0.3343, 0.1689, 0.0011], ["Ga", 0.4909, 0.4962, 0.9966], ["Ga", 0.6603, 0.8328, 0.9981], ["Ga", 0.4934, 0.0007, 0.0012], ["Ga", 0.6612, 0.3418, 0.9987], ["Ga", 0.828, 0.665, 0.0063], ["Ga", 0.8165, 0.1627, 0.9953], ["N", 0.1643, 0.6723, 0.0127], ["N", 0.3258, 0.0004, 0.0148], ["N", 0.1654, 0.1658, 0.0156], ["N", 0.3287, 0.503, 0.0139], ["N", 0.4958, 0.8322, 0.0138], ["N", 0.4946, 0.3376, 0.0147], ["N", 0.6585, 0.6632, 0.0129], ["N", 0.8227, 0.0015, 0.0138], ["N", 0.6603, 0.1726, 0.0134], ["N", 0.8368, 0.5025, 0.0141], ["N", 0.9932, 0.8383, 0.0134], ["N", 0.9895, 0.3283, 0.013], ["Ga", 0.1668, 0.6673, 0.0554], ["Ga", 0.3327, 0.9997, 0.0569], ["Ga", 0.1673, 0.1646, 0.0584], ["Ga", 0.336, 0.5035, 0.0571], ["Ga", 0.4994, 0.833, 0.0562], ["Ga", 0.5, 0.3344, 0.0566], ["Ga", 0.664, 0.6664, 0.0566], ["Ga", 0.8308, 0.0006, 0.0561], ["Ga", 0.6662, 0.1676, 0.0559], ["Ga", 0.8339, 0.4985, 0.0569], ["Ga", 0.001, 0.8348, 0.0571], ["Ga", 0.9948, 0.3324, 0.0568], ["N", 0.0, 0.5, 0.0706], ["N", 0.1667, 0.8333, 0.0706], ["N", 0.0, 0.0, 0.0706], ["N", 0.1667, 0.3333, 0.0706], ["N", 0.3333, 0.6667, 0.0706], ["N", 0.3333, 0.1667, 0.0706], ["N", 0.5, 0.5, 0.0706], ["N", 0.6667, 0.8333, 0.0706], ["N", 0.5, 0.0, 0.0706], ["N", 0.6667, 0.3333, 0.0706], ["N", 0.8333, 0.6667, 0.0706], ["N", 0.8333, 0.1667, 0.0706], ["Ga", 0.0, 0.5, 0.1133], ["Ga", 0.1667, 0.8333, 0.1133], ["Ga", 0.0, 0.0, 0.1133], ["Ga", 0.1667, 0.3333, 0.1133], ["Ga", 0.3333, 0.6667, 0.1133], ["Ga", 0.3333, 0.1667, 0.1133], ["Ga", 0.5, 0.5, 0.1133], ["Ga", 0.6667, 0.8333, 0.1133], ["Ga", 0.5, 0.0, 0.1133], ["Ga", 0.6667, 0.3333, 0.1133], ["Ga", 0.8333, 0.6667, 0.1133], ["Ga", 0.8333, 0.1667, 0.1133], ["N", 0.1667, 0.6667, 0.1273], ["N", 0.3333, 1.0, 0.1273], ["N", 0.1667, 0.1667, 0.1273], ["N", 0.3333, 0.5, 0.1273], ["N", 0.5, 0.8333, 0.1273], ["N", 0.5, 0.3333, 0.1273], ["N", 0.6667, 0.6667, 0.1273], ["N", 0.8333, 1.0, 0.1273], ["N", 0.6667, 0.1667, 0.1273], ["N", 0.8333, 0.5, 0.1273], ["N", 0.0, 0.8333, 0.1273], ["N", 1.0, 0.3333, 0.1273], ["Ga", 0.1667, 0.6667, 0.17], ["Ga", 0.3333, 1.0, 0.17], ["Ga", 0.1667, 0.1667, 0.17], ["Ga", 0.3333, 0.5, 0.17], ["Ga", 0.5, 0.8333, 0.17], ["Ga", 0.5, 0.3333, 0.17], ["Ga", 0.6667, 0.6667, 0.17], ["Ga", 0.8333, 1.0, 0.17], ["Ga", 0.6667, 0.1667, 0.17], ["Ga", 0.8333, 0.5, 0.17], ["Ga", 0.0, 0.8333, 0.17], ["Ga", 1.0, 0.3333, 0.17], ["N", 0.0, 0.5, 0.184], ["N", 0.1667, 0.8333, 0.184], ["N", 0.0, 0.0, 0.184], ["N", 0.1667, 0.3333, 0.184], ["N", 0.3333, 0.6667, 0.184], ["N", 0.3333, 0.1667, 0.184], ["N", 0.5, 0.5, 0.184], ["N", 0.6667, 0.8333, 0.184], ["N", 0.5, 0.0, 0.184], ["N", 0.6667, 0.3333, 0.184], ["N", 0.8333, 0.6667, 0.184], ["N", 0.8333, 0.1667, 0.184], ["Ga", 0.0, 0.5, 0.2267], ["Ga", 0.1667, 0.8333, 0.2267], ["Ga", 0.0, 0.0, 0.2267], ["Ga", 0.1667, 0.3333, 0.2267], ["Ga", 0.3333, 0.6667, 0.2267], ["Ga", 0.3333, 0.1667, 0.2267], ["Ga", 0.5, 0.5, 0.2267], ["Ga", 0.6667, 0.8333, 0.2267], ["Ga", 0.5, 0.0, 0.2267], ["Ga", 0.6667, 0.3333, 0.2267], ["Ga", 0.8333, 0.6667, 0.2267], ["Ga", 0.8333, 0.1667, 0.2267], ["N", 0.1667, 0.6667, 0.2407], ["N", 0.3333, 1.0, 0.2407], ["N", 0.1667, 0.1667, 0.2407], ["N", 0.3333, 0.5, 0.2407], ["N", 0.5, 0.8333, 0.2407], ["N", 0.5, 0.3333, 0.2407], ["N", 0.6667, 0.6667, 0.2407], ["N", 0.8333, 1.0, 0.2407], ["N", 0.6667, 0.1667, 0.2407], ["N", 0.8333, 0.5, 0.2407], ["N", 0.0, 0.8333, 0.2407], ["N", 1.0, 0.3333, 0.2407], ["H", 0.3333, 1.0, 0.2629], ["H", 0.1667, 0.1667, 0.2629], ["H", 0.3333, 0.5, 0.2629], ["H", 0.5, 0.8333, 0.2629], ["H", 0.6667, 0.6667, 0.2629], ["H", 0.6667, 0.1667, 0.2629], ["H", 0.8333, 0.5, 0.2629], ["H", 0.0, 0.8333, 0.2629], ["H", 1.0, 0.3333, 0.2629], ["O", 0.9979, 0.5018, 0.6519], ["O", 0.0669, 0.8454, 0.7043], ["O", 0.1749, 0.8979, 0.8308], ["N", 0.5441, 0.3817, 0.711], ["O", 0.9003, 0.8708, 0.8275], ["Hf", 0.0189, 0.6519, 0.6771], ["O", 0.8095, 0.3352, 0.8888], ["Y", 0.7337, 0.8644, 0.8003], ["O", 0.5497, 0.1928, 0.9142], ["O", 0.0028, 0.066, 0.9629], ["N", 0.0776, 0.2954, 0.7305], ["O", 0.1894, 0.655, 0.6991], ["O", 0.9103, 0.9135, 0.769], ["Y", 0.419, 0.5476, 0.8033], ["O", 0.5678, 0.6982, 0.7697], ["O", 0.3965, 0.394, 0.7694], ["Y", 0.9754, 0.8666, 0.8716], ["Y", 0.3627, 0.853, 0.6773], ["Y", 0.9322, 0.5385, 0.8659], ["O", 0.4456, 0.0252, 0.7981], ["O", 0.3891, 0.561, 0.7194], ["N", 0.8535, 0.6836, 0.6555], ["N", 0.4513, 0.4841, 0.9554], ["Y", 0.0098, 0.431, 0.8034], ["O", 0.0869, 0.8006, 0.7741], ["Y", 0.9153, 0.7503, 0.7399], ["O", 0.5799, 0.7117, 0.8334], ["Y", 0.8822, 0.1962, 0.862], ["Hf", 0.2447, 0.2275, 0.8717], ["O", 0.9355, 0.9346, 0.9117], ["Hf", 0.5754, 0.2424, 0.8681], ["O", 0.6527, 0.0055, 0.7696], ["O", 0.33, 0.6816, 0.6473], ["N", 0.7293, 0.5475, 0.763], ["O", 0.1578, 0.5222, 0.9044], ["N", 0.6664, 0.8254, 0.9566], ["Y", 0.216, 0.2142, 0.7475], ["Hf", 0.6976, 0.5251, 0.6787], ["O", 0.795, 0.9906, 0.7155], ["O", 0.3857, 0.1972, 0.8481], ["O", 0.2017, 0.1607, 0.7009], ["Y", 0.0268, 0.2199, 0.6821], ["N", 0.9883, 0.0121, 0.6561], ["Hf", 0.2931, 0.9046, 0.8665], ["Y", 0.4078, 0.2174, 0.8005], ["N", 0.3147, 0.7385, 0.8464], ["N", 0.5091, 0.0411, 0.8604], ["O", 0.0492, 0.423, 0.8505], ["O", 0.6334, 0.2645, 0.7761], ["Y", 0.5535, 0.8577, 0.865], ["O", 0.3152, 0.4229, 0.8487], ["O", 0.5149, 0.0181, 0.6497], ["Hf", 0.3854, 0.5788, 0.6742], ["Y", 0.1476, 0.0337, 0.9346], ["Hf", 0.4966, 0.6666, 0.9361], ["O", 0.6678, 0.3396, 0.6559], ["O", 0.3359, 0.177, 0.9605], ["Y", 0.1849, 0.4214, 0.9416], ["O", 0.9357, 0.4296, 0.7575], ["O", 0.7, 0.6903, 0.7115], ["O", 0.3794, 0.8407, 0.7531], ["Hf", 0.8218, 0.9919, 0.937], ["N", 0.7781, 0.1451, 0.9535], ["N", 0.0223, 0.491, 0.9561], ["N", 0.2291, 0.37, 0.6596], ["N", 0.3272, 0.6548, 0.9557], ["O", 0.1393, 0.8533, 0.9587], ["O", 0.5355, 0.7909, 0.6844], ["O", 0.4608, 0.9818, 0.9625], ["O", 0.3801, 0.8657, 0.9058], ["Hf", 0.1426, 0.9923, 0.6731], ["O", 0.8745, 0.2094, 0.7982], ["Hf", 0.6562, 0.1224, 0.8103], ["Y", 0.1697, 0.5253, 0.7366], ["O", 0.2081, 0.0258, 0.8877], ["Hf", 0.5556, 0.5295, 0.7403], ["Hf", 0.5531, 0.0241, 0.9259], ["O", 0.7318, 0.2261, 0.7195], ["Y", 0.5682, 0.8312, 0.7325], ["N", 0.8637, 0.5515, 0.7074], ["Hf", 0.761, 0.4066, 0.7376], ["Hf", 0.2679, 0.5596, 0.8684], ["Y", 0.7689, 0.8699, 0.6774], ["Hf", 0.4875, 0.3342, 0.9364], ["O", 0.2326, 0.2698, 0.9138], ["N", 0.3327, 0.1411, 0.6535], ["N", 0.7196, 0.301, 0.8335], ["Y", 0.8615, 0.1711, 0.7485], ["O", 0.7196, 0.0073, 0.8343], ["O", 0.5066, 0.0113, 0.708], ["N", 0.8159, 0.1521, 0.6584], ["O", 0.519, 0.3885, 0.8906], ["O", 0.3518, 0.1163, 0.753], ["Y", 0.1781, 0.71, 0.932], ["Hf", 0.66, 0.1667, 0.6765], ["Hf", 0.3751, 0.3033, 0.6771], ["O", 0.7872, 0.6377, 0.8715], ["O", 0.1809, 0.1359, 0.7939], ["Hf", 0.4858, 0.0538, 0.7506], ["O", 0.9291, 0.5697, 0.8183], ["N", 0.5191, 0.5165, 0.6568], ["Y", 0.8126, 0.3512, 0.9367], ["N", 0.5677, 0.4592, 0.8234], ["O", 0.1724, 0.8354, 0.6521], ["N", 0.6594, 0.3901, 0.9597], ["O", 0.2258, 0.5661, 0.7861], ["O", 0.0873, 0.7417, 0.8867], ["Hf", 0.0579, 0.9319, 0.7996], ["Y", 0.2668, 0.7966, 0.7964], ["Hf", 0.7285, 0.4601, 0.8039], ["O", 0.0449, 0.1389, 0.8623], ["O", 0.7105, 0.0038, 0.9005], ["N", 0.473, 0.6422, 0.8906], ["Hf", 0.5842, 0.5609, 0.8633]]}, "structure_after_r2scan": {"lattice_angstrom": [[9.567, 5.524, 0.0], [-9.567, 5.524, 0.0], [0.0, 0.0, 45.828]], "sites_fractional": [["Ga", 0.0014, 0.4974, 0.612], ["Ga", 0.17, 0.8325, 0.6105], ["Ga", 0.0022, 0.0046, 0.6141], ["Ga", 0.18, 0.339, 0.6172], ["Ga", 0.3324, 0.6656, 0.608], ["Ga", 0.3352, 0.1618, 0.6122], ["Ga", 0.5058, 0.5018, 0.614], ["Ga", 0.6678, 0.8347, 0.6031], ["Ga", 0.5065, 0.007, 0.6101], ["Ga", 0.6707, 0.336, 0.6135], ["Ga", 0.842, 0.6715, 0.6154], ["Ga", 0.8367, 0.1699, 0.6171], ["N", 0.1656, 0.6656, 0.5967], ["N", 0.3366, 0.9976, 0.5968], ["N", 0.1701, 0.1699, 0.5991], ["N", 0.3399, 0.5008, 0.5981], ["N", 0.5016, 0.8366, 0.5967], ["N", 0.5033, 0.334, 0.5991], ["N", 0.6719, 0.6681, 0.5986], ["N", 0.8354, 0.0041, 0.5987], ["N", 0.6749, 0.1732, 0.5985], ["N", 0.8347, 0.502, 0.5987], ["N", 0.0043, 0.838, 0.5987], ["N", 0.0072, 0.3311, 0.6004], ["Ga", 0.1651, 0.6663, 0.5548], ["Ga", 0.3332, 0.9999, 0.555], ["Ga", 0.1672, 0.1681, 0.5567], ["Ga", 0.3332, 0.4977, 0.5559], ["Ga", 0.4986, 0.8341, 0.554], ["Ga", 0.5007, 0.3331, 0.5564], ["Ga", 0.6674, 0.6639, 0.5553], ["Ga", 0.8368, 0.0041, 0.5554], ["Ga", 0.6693, 0.1691, 0.5561], ["Ga", 0.8332, 0.5001, 0.5564], ["Ga", 1.0, 0.8339, 0.5563], ["Ga", 0.0018, 0.3326, 0.5573], ["N", 0.0, 0.5, 0.5416], ["N", 0.1667, 0.8333, 0.5416], ["N", 0.0, 0.0, 0.5416], ["N", 0.1667, 0.3333, 0.5416], ["N", 0.3333, 0.6667, 0.5416], ["N", 0.3333, 0.1667, 0.5416], ["N", 0.5, 0.5, 0.5416], ["N", 0.6667, 0.8333, 0.5416], ["N", 0.5, 0.0, 0.5416], ["N", 0.6667, 0.3333, 0.5416], ["N", 0.8333, 0.6667, 0.5416], ["N", 0.8333, 0.1667, 0.5416], ["Ga", 0.0, 0.5, 0.4989], ["Ga", 0.1667, 0.8333, 0.4989], ["Ga", 0.0, 0.0, 0.4989], ["Ga", 0.1667, 0.3333, 0.4989], ["Ga", 0.3333, 0.6667, 0.4989], ["Ga", 0.3333, 0.1667, 0.4989], ["Ga", 0.5, 0.5, 0.4989], ["Ga", 0.6667, 0.8333, 0.4989], ["Ga", 0.5, 0.0, 0.4989], ["Ga", 0.6667, 0.3333, 0.4989], ["Ga", 0.8333, 0.6667, 0.4989], ["Ga", 0.8333, 0.1667, 0.4989], ["N", 0.1667, 0.6667, 0.4849], ["N", 0.3333, 1.0, 0.4849], ["N", 0.1667, 0.1667, 0.4849], ["N", 0.3333, 0.5, 0.4849], ["N", 0.5, 0.8333, 0.4849], ["N", 0.5, 0.3333, 0.4849], ["N", 0.6667, 0.6667, 0.4849], ["N", 0.8333, 1.0, 0.4849], ["N", 0.6667, 0.1667, 0.4849], ["N", 0.8333, 0.5, 0.4849], ["N", 0.0, 0.8333, 0.4849], ["N", 1.0, 0.3333, 0.4849], ["Ga", 0.1667, 0.6667, 0.4422], ["Ga", 0.3333, 1.0, 0.4422], ["Ga", 0.1667, 0.1667, 0.4422], ["Ga", 0.3333, 0.5, 0.4422], ["Ga", 0.5, 0.8333, 0.4422], ["Ga", 0.5, 0.3333, 0.4422], ["Ga", 0.6667, 0.6667, 0.4422], ["Ga", 0.8333, 1.0, 0.4422], ["Ga", 0.6667, 0.1667, 0.4422], ["Ga", 0.8333, 0.5, 0.4422], ["Ga", 0.0, 0.8333, 0.4422], ["Ga", 1.0, 0.3333, 0.4422], ["N", 0.0, 0.5, 0.4283], ["N", 0.1667, 0.8333, 0.4283], ["N", 0.0, 0.0, 0.4283], ["N", 0.1667, 0.3333, 0.4283], ["N", 0.3333, 0.6667, 0.4283], ["N", 0.3333, 0.1667, 0.4283], ["N", 0.5, 0.5, 0.4283], ["N", 0.6667, 0.8333, 0.4283], ["N", 0.5, 0.0, 0.4283], ["N", 0.6667, 0.3333, 0.4283], ["N", 0.8333, 0.6667, 0.4283], ["N", 0.8333, 0.1667, 0.4283], ["Ga", 0.0, 0.5, 0.3855], ["Ga", 0.1667, 0.8333, 0.3855], ["Ga", 0.0, 0.0, 0.3855], ["Ga", 0.1667, 0.3333, 0.3855], ["Ga", 0.3333, 0.6667, 0.3855], ["Ga", 0.3333, 0.1667, 0.3855], ["Ga", 0.5, 0.5, 0.3855], ["Ga", 0.6667, 0.8333, 0.3855], ["Ga", 0.5, 0.0, 0.3855], ["Ga", 0.6667, 0.3333, 0.3855], ["Ga", 0.8333, 0.6667, 0.3855], ["Ga", 0.8333, 0.1667, 0.3855], ["N", 0.1667, 0.6667, 0.3716], ["N", 0.3333, 1.0, 0.3716], ["N", 0.1667, 0.1667, 0.3716], ["N", 0.3333, 0.5, 0.3716], ["N", 0.5, 0.8333, 0.3716], ["N", 0.5, 0.3333, 0.3716], ["N", 0.6667, 0.6667, 0.3716], ["N", 0.8333, 1.0, 0.3716], ["N", 0.6667, 0.1667, 0.3716], ["N", 0.8333, 0.5, 0.3716], ["N", 0.0, 0.8333, 0.3716], ["N", 1.0, 0.3333, 0.3716], ["H", 0.3333, 1.0, 0.3493], ["H", 0.1667, 0.1667, 0.3493], ["H", 0.3333, 0.5, 0.3493], ["H", 0.5, 0.8333, 0.3493], ["H", 0.6667, 0.6667, 0.3493], ["H", 0.6667, 0.1667, 0.3493], ["H", 0.8333, 0.5, 0.3493], ["H", 0.0, 0.8333, 0.3493], ["H", 1.0, 0.3333, 0.3493], ["Ga", 0.0056, 0.4999, 0.996], ["Ga", 0.1634, 0.8355, 0.9983], ["Ga", 0.9948, 0.0057, 0.0015], ["Ga", 0.1608, 0.3291, 0.0105], ["Ga", 0.3338, 0.6701, 0.9964], ["Ga", 0.3367, 0.166, 0.0008], ["Ga", 0.4919, 0.493, 0.9967], ["Ga", 0.6637, 0.8289, 0.999], ["Ga", 0.4946, 0.9971, 0.0014], ["Ga", 0.6646, 0.3397, 0.9981], ["Ga", 0.8289, 0.6624, 0.0055], ["Ga", 0.8177, 0.1583, 0.9955], ["N", 0.1674, 0.6698, 0.0124], ["N", 0.3269, 0.9973, 0.0148], ["N", 0.1681, 0.1645, 0.0154], ["N", 0.3294, 0.5001, 0.0138], ["N", 0.499, 0.83, 0.014], ["N", 0.4972, 0.3348, 0.0144], ["N", 0.6594, 0.6587, 0.0137], ["N", 0.826, 0.9992, 0.0141], ["N", 0.6614, 0.1693, 0.0133], ["N", 0.8392, 0.5008, 0.0138], ["N", 0.9951, 0.8355, 0.0133], ["N", 0.9899, 0.3249, 0.0135], ["Ga", 0.1672, 0.6672, 0.0551], ["Ga", 0.3326, 0.9992, 0.0567], ["Ga", 0.1677, 0.1644, 0.0581], ["Ga", 0.3361, 0.5035, 0.0569], ["Ga", 0.4997, 0.8327, 0.0561], ["Ga", 0.5004, 0.3341, 0.0563], ["Ga", 0.6644, 0.6658, 0.0566], ["Ga", 0.8312, 0.0005, 0.0562], ["Ga", 0.6662, 0.1673, 0.0557], ["Ga", 0.8342, 0.4985, 0.0565], ["Ga", 0.0008, 0.8342, 0.0567], ["Ga", 0.9946, 0.332, 0.0567], ["N", 0.0, 0.5, 0.0706], ["N", 0.1667, 0.8333, 0.0706], ["N", 0.0, 0.0, 0.0706], ["N", 0.1667, 0.3333, 0.0706], ["N", 0.3333, 0.6667, 0.0706], ["N", 0.3333, 0.1667, 0.0706], ["N", 0.5, 0.5, 0.0706], ["N", 0.6667, 0.8333, 0.0706], ["N", 0.5, 0.0, 0.0706], ["N", 0.6667, 0.3333, 0.0706], ["N", 0.8333, 0.6667, 0.0706], ["N", 0.8333, 0.1667, 0.0706], ["Ga", 0.0, 0.5, 0.1133], ["Ga", 0.1667, 0.8333, 0.1133], ["Ga", 0.0, 0.0, 0.1133], ["Ga", 0.1667, 0.3333, 0.1133], ["Ga", 0.3333, 0.6667, 0.1133], ["Ga", 0.3333, 0.1667, 0.1133], ["Ga", 0.5, 0.5, 0.1133], ["Ga", 0.6667, 0.8333, 0.1133], ["Ga", 0.5, 0.0, 0.1133], ["Ga", 0.6667, 0.3333, 0.1133], ["Ga", 0.8333, 0.6667, 0.1133], ["Ga", 0.8333, 0.1667, 0.1133], ["N", 0.1667, 0.6667, 0.1273], ["N", 0.3333, 1.0, 0.1273], ["N", 0.1667, 0.1667, 0.1273], ["N", 0.3333, 0.5, 0.1273], ["N", 0.5, 0.8333, 0.1273], ["N", 0.5, 0.3333, 0.1273], ["N", 0.6667, 0.6667, 0.1273], ["N", 0.8333, 1.0, 0.1273], ["N", 0.6667, 0.1667, 0.1273], ["N", 0.8333, 0.5, 0.1273], ["N", 0.0, 0.8333, 0.1273], ["N", 1.0, 0.3333, 0.1273], ["Ga", 0.1667, 0.6667, 0.17], ["Ga", 0.3333, 1.0, 0.17], ["Ga", 0.1667, 0.1667, 0.17], ["Ga", 0.3333, 0.5, 0.17], ["Ga", 0.5, 0.8333, 0.17], ["Ga", 0.5, 0.3333, 0.17], ["Ga", 0.6667, 0.6667, 0.17], ["Ga", 0.8333, 1.0, 0.17], ["Ga", 0.6667, 0.1667, 0.17], ["Ga", 0.8333, 0.5, 0.17], ["Ga", 0.0, 0.8333, 0.17], ["Ga", 1.0, 0.3333, 0.17], ["N", 0.0, 0.5, 0.184], ["N", 0.1667, 0.8333, 0.184], ["N", 0.0, 0.0, 0.184], ["N", 0.1667, 0.3333, 0.184], ["N", 0.3333, 0.6667, 0.184], ["N", 0.3333, 0.1667, 0.184], ["N", 0.5, 0.5, 0.184], ["N", 0.6667, 0.8333, 0.184], ["N", 0.5, 0.0, 0.184], ["N", 0.6667, 0.3333, 0.184], ["N", 0.8333, 0.6667, 0.184], ["N", 0.8333, 0.1667, 0.184], ["Ga", 0.0, 0.5, 0.2267], ["Ga", 0.1667, 0.8333, 0.2267], ["Ga", 0.0, 0.0, 0.2267], ["Ga", 0.1667, 0.3333, 0.2267], ["Ga", 0.3333, 0.6667, 0.2267], ["Ga", 0.3333, 0.1667, 0.2267], ["Ga", 0.5, 0.5, 0.2267], ["Ga", 0.6667, 0.8333, 0.2267], ["Ga", 0.5, 0.0, 0.2267], ["Ga", 0.6667, 0.3333, 0.2267], ["Ga", 0.8333, 0.6667, 0.2267], ["Ga", 0.8333, 0.1667, 0.2267], ["N", 0.1667, 0.6667, 0.2407], ["N", 0.3333, 1.0, 0.2407], ["N", 0.1667, 0.1667, 0.2407], ["N", 0.3333, 0.5, 0.2407], ["N", 0.5, 0.8333, 0.2407], ["N", 0.5, 0.3333, 0.2407], ["N", 0.6667, 0.6667, 0.2407], ["N", 0.8333, 1.0, 0.2407], ["N", 0.6667, 0.1667, 0.2407], ["N", 0.8333, 0.5, 0.2407], ["N", 0.0, 0.8333, 0.2407], ["N", 1.0, 0.3333, 0.2407], ["H", 0.3333, 1.0, 0.2629], ["H", 0.1667, 0.1667, 0.2629], ["H", 0.3333, 0.5, 0.2629], ["H", 0.5, 0.8333, 0.2629], ["H", 0.6667, 0.6667, 0.2629], ["H", 0.6667, 0.1667, 0.2629], ["H", 0.8333, 0.5, 0.2629], ["H", 0.0, 0.8333, 0.2629], ["H", 1.0, 0.3333, 0.2629], ["O", 0.0012, 0.5044, 0.6511], ["O", 0.055, 0.8351, 0.7037], ["O", 0.1832, 0.8936, 0.8299], ["N", 0.5293, 0.373, 0.7098], ["O", 0.9067, 0.8603, 0.8276], ["Hf", 0.0213, 0.6459, 0.6782], ["O", 0.8252, 0.3221, 0.8884], ["Y", 0.738, 0.8539, 0.801], ["O", 0.5613, 0.1859, 0.9141], ["O", 0.008, 0.0602, 0.9628], ["N", 0.085, 0.287, 0.7309], ["O", 0.1916, 0.6523, 0.6997], ["O", 0.9137, 0.9095, 0.7692], ["Y", 0.425, 0.5398, 0.8037], ["O", 0.5737, 0.6885, 0.7701], ["O", 0.4023, 0.3864, 0.77], ["Y", 0.9823, 0.8563, 0.8716], ["Y", 0.3675, 0.846, 0.6771], ["Y", 0.9371, 0.5285, 0.8659], ["O", 0.4525, 0.019, 0.7974], ["O", 0.3977, 0.5628, 0.7196], ["N", 0.8477, 0.6779, 0.6563], ["N", 0.454, 0.4754, 0.9554], ["Y", 0.0232, 0.4328, 0.8028], ["O", 0.0924, 0.7962, 0.7732], ["Y", 0.9145, 0.743, 0.7408], ["O", 0.5856, 0.701, 0.834], ["Y", 0.9064, 0.1979, 0.8562], ["Hf", 0.2589, 0.2217, 0.8725], ["O", 0.9395, 0.9293, 0.9112], ["Hf", 0.5851, 0.2334, 0.8682], ["O", 0.6649, 0.9976, 0.7717], ["O", 0.3355, 0.6755, 0.6475], ["N", 0.7355, 0.536, 0.7632], ["O", 0.1666, 0.5154, 0.9045], ["N", 0.6801, 0.8108, 0.9584], ["Y", 0.2306, 0.2084, 0.7462], ["Hf", 0.6959, 0.5106, 0.6793], ["O", 0.8037, 0.9827, 0.7157], ["O", 0.3908, 0.1815, 0.8482], ["O", 0.2015, 0.1484, 0.7], ["Y", 0.0269, 0.2086, 0.683], ["N", 0.989, 0.0064, 0.6555], ["Hf", 0.3039, 0.9037, 0.8651], ["Y", 0.4127, 0.208, 0.8004], ["N", 0.323, 0.7339, 0.8463], ["N", 0.5218, 0.0355, 0.8573], ["O", 0.0652, 0.4239, 0.8494], ["O", 0.6464, 0.2587, 0.7777], ["Y", 0.56, 0.8495, 0.8654], ["O", 0.326, 0.4175, 0.8494], ["O", 0.5197, 0.0157, 0.65], ["Hf", 0.3909, 0.5725, 0.6744], ["Y", 0.1511, 0.026, 0.9343], ["Hf", 0.5086, 0.6618, 0.9364], ["O", 0.6661, 0.3303, 0.6559], ["O", 0.3428, 0.1686, 0.9604], ["Y", 0.197, 0.4177, 0.9414], ["O", 0.9531, 0.4276, 0.7573], ["O", 0.7042, 0.6794, 0.7127], ["O", 0.394, 0.8383, 0.753], ["Hf", 0.8242, 0.9795, 0.9375], ["N", 0.7771, 0.1324, 0.954], ["N", 0.0302, 0.4822, 0.9561], ["N", 0.2275, 0.3632, 0.6595], ["N", 0.3397, 0.6537, 0.9552], ["O", 0.1401, 0.8433, 0.9584], ["O", 0.545, 0.7829, 0.6833], ["O", 0.4578, 0.9671, 0.9631], ["O", 0.3836, 0.8675, 0.9051], ["Hf", 0.1404, 0.9824, 0.6726], ["O", 0.8915, 0.2081, 0.802], ["Hf", 0.6572, 0.1106, 0.8123], ["Y", 0.1809, 0.5189, 0.7366], ["O", 0.2138, 0.0174, 0.8881], ["Hf", 0.5601, 0.5192, 0.741], ["Hf", 0.5556, 0.0145, 0.9272], ["O", 0.7252, 0.2078, 0.7231], ["Y", 0.5722, 0.8202, 0.7325], ["N", 0.8612, 0.5332, 0.7067], ["Hf", 0.7789, 0.3993, 0.7396], ["Hf", 0.2748, 0.5536, 0.8682], ["Y", 0.7759, 0.8509, 0.6782], ["Hf", 0.4928, 0.3262, 0.9363], ["O", 0.238, 0.2601, 0.9146], ["N", 0.3288, 0.131, 0.6525], ["N", 0.7293, 0.2955, 0.8345], ["Y", 0.8731, 0.1529, 0.7506], ["O", 0.7287, 0.9968, 0.8347], ["O", 0.5138, 0.998, 0.7076], ["N", 0.8216, 0.1567, 0.6585], ["O", 0.5164, 0.3735, 0.8904], ["O", 0.3727, 0.1168, 0.7519], ["Y", 0.1862, 0.7047, 0.9312], ["Hf", 0.6633, 0.1597, 0.6774], ["Hf", 0.3717, 0.2944, 0.6759], ["O", 0.7899, 0.6241, 0.8716], ["O", 0.189, 0.126, 0.7922], ["Hf", 0.5071, 0.055, 0.7503], ["O", 0.9365, 0.5641, 0.8185], ["N", 0.5191, 0.5073, 0.6561], ["Y", 0.8206, 0.3406, 0.936], ["N", 0.5706, 0.4472, 0.8236], ["O", 0.1741, 0.8283, 0.6521], ["N", 0.6676, 0.3835, 0.9588], ["O", 0.2374, 0.5641, 0.7854], ["O", 0.0914, 0.7326, 0.8862], ["Hf", 0.063, 0.9241, 0.7993], ["Y", 0.2756, 0.793, 0.7949], ["Hf", 0.7335, 0.4507, 0.8049], ["O", 0.0621, 0.1358, 0.861], ["O", 0.6918, 0.9671, 0.9042], ["N", 0.4778, 0.6329, 0.8911], ["Hf", 0.5869, 0.5497, 0.8635]]}, "definitions": "The barrier for holes is the channel's valence edge less the insulator's, and that for electrons is the insulator's conduction edge less the channel's. By our own rule, the glass's valence edge passes over one filled level for every 20 anions, which in oxides usually puts it 0.2 to 0.7 eV under the highest, and with nitrogen can put it further. Its conduction edge passes over up to as many empty levels that are spread over fewer than ten atoms.", "run_times": ["r²SCAN and HSE06 on the channel's crystal (4 atoms): 11 s on 16 vCPUs (Intel Xeon).", "melt, quench and vibrations of the glass with PET-MAD, 6 runs (101 atoms): 1,711 to 2,421 s each on 4 vCPUs (AMD EPYC).", "r²SCAN relaxation of the glass in the DFT code, 6 runs (101 atoms): 161 to 929 s each on 16 vCPUs (AMD EPYC, Intel Xeon).", "levels of the glass in the DFT code, once with HSE06 and twice with dielectric-dependent PBE0, 6 runs (101 atoms): 604 to 1,437 s each on 16 vCPUs (AMD EPYC, Intel Xeon).", "melt and quench of the insulator on the channel with PET-MAD, 10 runs (282 atoms): 1,095 to 2,235 s each on 16 vCPUs (AMD EPYC, Intel Xeon).", "r²SCAN relaxation of the stack in the DFT code, 10 runs (372 atoms): 443 to 841 s each on 16 vCPUs (AMD EPYC, Intel Xeon)."]}